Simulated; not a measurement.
{"formula": "HfS2", "space_group": "R-3m", "property": "point defect", "of": {"defect": "N on S's site", "site": ["S", "6c", 0, 0, 0.2106]}, "method": {"name": "r²SCAN+rVV10 supercell at one k-point, searched from several starting structures in PBEsol, corrected for its size, and set against HSE06's band edges", "program": "VASP 6.6.1, with our DFT code for the band edges and the permittivity, and pydefect 0.10.1 for the correction", "known_error": "Twenty-four acceptors' levels were 0.26 eV from measured ones on average, and mostly too deep, and localised holes were up to 0.8 eV too deep; formation energies were 0.5 eV off for Schottky and Frenkel pairs, nearly all in halides, and a like calculation of neutral oxygen vacancies was 0.8 eV off."}, "notes": ["N₂ is taken as no richer than at 1000 K and 1 bar, and all else is at 0 K.", "Only the nearest neighbours are listed, so longer bonds may be left out.", "The remaining notes are on the crystal's structure and ground state.", "The gap in r²SCAN+rVV10 is typically 20 to 30% too narrow, by our tests."], "caution": "Some of these results are doubtful; see the notes after them.", "values": {"host_band_gap_eV": 1.82, "stable_charges": [0, -1], "further_charges_may_be_stable": true, "transition_levels": [{"charges": "0/-1", "above_valence_band_eV": 0.09, "below_conduction_band_eV": 1.72}], "formation_energy_with_fermi_level_at_valence_band_top_eV": {"+1": 2.37, "0": 1.98, "-1": 2.07}, "formation_energy_with_fermi_level_in_mid_gap_eV": 1.16, "growth_for_these_energies": {"favours_the_defect": "most", "chemical_potentials_from_elements_at_0_K_eV": {"N": -1.03, "S": -0.87}, "in_equilibrium_with": ["N₂ gas at 1000 K and 1 bar", "solid Hf₂N₂S (structure by analogy)"]}, "unpaired_electrons": {"0": 1, "-1": 0}}, "structure": {"cell": {"a": 3.632, "c": 35.655}, "sites": [["Hf", "6c", 0, 0, 0.0824], ["S", "6c", 0, 0, 0.2106], ["S", "6c", 0, 0, 0.3755]], "relaxed_in": "r²SCAN+rVV10", "starting_structure": "a calculated one from the Alexandria database"}, "ground_state": {"method": "r²SCAN+rVV10", "program": "our DFT code", "energy_above_hull_meV_per_atom": 0, "magnetic_order": "none"}, "notes_on_the_results": {"notes": ["Charges from +1 to −1 were calculated, in a supercell of 48 atoms whose images lie 9.6 Å apart. There, at one mean-value k-point, away from Γ, VASP relaxed nine defect structures with PBEsol, and then, with r²SCAN+rVV10, the best at each charge that the defect held. A relaxation stops, often at its first step in the second functional, once it is predicted to gain under 4 meV more in the first or 8 meV in the second, and that gain is counted. One that runs out of steps may have up to 50 meV left. The size correction (after Kumagai and Oba) uses a static permittivity of 5 to 36 by axis. Of two sites it is on the one that is lowest at a charge of −1, by 0.03 eV in PBEsol. Its other charges were started only there, and on another site its levels may differ.", "Aligned by the mean electrostatic potential, HSE06's valence-band top lies 0.31 eV below r²SCAN+rVV10's, and its conduction-band bottom 0.19 eV above r²SCAN+rVV10's, whose gap is 1.32 eV with the supercell's settings. These values leave out spin–orbit coupling, which hardly changes the ground state's gap. Unless it is said below, a deep level stays put while those edges move, so its depth changes by that edge's shift.", "At the level (0/−1) the hole is localised on a pair of S that were 3.53 Å apart. Its energy is taken from the orbital that it empties, in the distorted cell with that orbital filled, since r²SCAN would spread it out, and moves with the valence-band top from r²SCAN to HSE06. In our tests holes that spread this far over their neighbours came out 0.2 to 0.3 eV too deep in a cell of the usual size. So this acceptor may really be shallow. It isn't known whether the defect can turn positive, since no starting structure put a second hole into the first one's distortion.", "At a charge of −1, it has 3 Hf at 2.04 Å, where S had 3 Hf at 2.54 Å, and lies 0.7 Å off the site. At a charge of 0 the defect has the localised hole. It is shared by two S, which close from 3.53 to 3.38 Å and hold 22% and 18% of its orbital.", "At a charge of +1 it or the atoms near it can rearrange, but the best such structure that was found misses being stable by 0.39 eV where it comes nearest: it has 1 S at 1.86 Å and 3 Hf at 2.09 to 2.44 Å, where S had 3 Hf at 2.54 Å, and lies 1.4 Å off the site.", "These further numbers aren't settled. The distortion that traps the hole costs 0.36 eV, so that its light would peak at 1.36 eV."]}, "run_times": {"this_property": ["Our DFT code, r²SCAN single point, 2 runs (6 atoms): 6 s (100 k-points) and 9 s (338 k-points) on 4 vCPUs (AMD EPYC).", "Our DFT code, r²SCAN single point with band energies, 4 runs (6 atoms): from 6 s (100 k-points, bands at 39 k-points) to 9 s (100 k-points, bands at 61 k-points) on 4 vCPUs (AMD EPYC), summing to 29 s.", "Our DFT code, HSE06 single point with band energies, 2 runs (6 atoms, 128 k-points): 23 s (bands at 1 k-point) and 40 s (bands at 2 k-points) on 16 vCPUs (AMD EPYC).", "Our DFT code, r²SCAN DFPT Γ-point phonons, permittivity and Born charges with their ground state (6 atoms, 128 k-points, further k-points of its own for the field's response): 25 s on 16 vCPUs (AMD EPYC).", "pydefect, finite-size charge corrections, 19 runs: 2 to 7 s each on 4 vCPUs, summing to 69 s.", "Its runs, timed or not, include those on the perfect crystal, and any on an element, but not those behind its hull of competing phases."]}}